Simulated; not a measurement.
{"material": "amorphous SiO₂/largely crystalline HfO₂ with an oxide layer of Rb, at 10.9×10¹⁴ cations/cm²", "family": "thinner and thicker dipole layers between amorphous silica and largely crystalline hafnia", "design": {"dopant": "Rb", "codopant": null, "share": 50, "cations": 12}, "added_cations_1e14_per_cm2": {"Rb": 10.88}, "method": "Learned potentials made this structure. NEP89 quenched the two films, and PET-MAD relaxed them, and then, with every mass set to 25 u, melted the middle of the stack at 5000 K, held it at 3200 K for 4.5 ps, cooled it to 1400 K in 9 ps and then to 100 K, and relaxed it. r²SCAN at 500 eV (PAW, Γ point, dipole correction) then relaxed it for up to 12 steps, towards 0.12 eV/Å. Atoms tagged 0 stayed where the potentials put them, and those tagged 2 moved as one body. The undoped stacks' and crystalline oxides' values were calculated beforehand in the DFT code, with the same PAW files. A threshold shift is the vacuum step of a blank, which is the same stack with a layer of HfO₂, less this stack's. The blank's layer has as many cations as this one. What HSE06 adds to the blank is taken from a blank with eight. No cell was tested for whether bonds still join the silica to the hafnia.", "check_against_measurements": "At this dose the method failed its check. With La, Al and Y, mean shifts from the blank were 0.37 V off, where predicting no shift gives 0.29, though the three came out in the measured order. From the stack with no layer, which wasn't the check's zero, they were 0.20 V off. The measured values were interpolated or scaled from other doses, and the other elements and quantities are unchecked at this one. No measured shift was compared for Rb.", "limits": "There is no silicon channel, gate metal or fixed charge, and the layer was put at the interface by hand. The potentials have no explicit long-range electrostatics. PET-MAD's energies favour large dipoles more than r²SCAN's do, so it probably exaggerates differences between layers. The slab's free faces can set its gap. The melt's height is fixed by an assumed volume for each oxide, which the added thickness mostly repeats.", "note": "This is one small glass. Its step scatters from glass to glass by 0.6 to 1.2 V, depending on the layer, so only the mean of many is a prediction. A state's shares are as the DFT code divides it among the atoms, and another division would give other shares.", "zero_of_the_shifts": "The blank only adds HfO₂ to HfO₂, which should shift nothing, yet its vacuum step lies 0.41 ± 0.05 V from that of the stack with no layer, for an unknown cause. So the zero of these shifts is unsure by about that much, and those from the blank were mostly more negative than the measured ones.", "threshold_shift_of_all_cells_V": {"mean": -2.973, "standard_error": 0.124, "cells": 98, "mean_from_the_stack_with_no_layer": -2.576}, "r2SCAN": {"vacuum_step_hafnia_less_silica_eV": -1.148, "slab_gap_eV": 2.914, "highest_filled_state_shares": {"Si": 0.07, "O": 0.93, "Hf": 0.0, "Rb": 0.0}, "lowest_empty_state_shares": {"Si": 0.02, "O": 0.43, "Hf": 0.19, "Rb": 0.36}, "threshold_shift_V": -1.435, "largest_force_left_eV_per_angstrom": 0.058, "dopants": {"Rb": {"effective_coordination_number": 5.27, "oxygen_bond_angstrom": 2.887, "share_of_its_oxygens_on_Si": 0.76, "share_of_its_oxygens_on_Hf": 0.29}}, "Si_O_Si_bridges": 42, "oxygens_on_one_Si": 12, "O_O_bonds": 0}, "structure_from_the_learned_potentials": {"cell_angstrom": [10.5, 10.5, 31.0], "elements": "Si O O O O O Si O O O O O Si Si O Si O O O Si O O O Si O Si Si Si O O Si Si O Si Si Si O O O Si Si O Si O O Si O O O O O Si O Si O O O O Si O Si O Si O O O O O O O O O O O O O O O Hf Hf O O O O O Hf Hf Hf Hf O O O O O O O Hf O Hf Hf O Hf O Hf Hf O O O O O Hf O O O O O O Hf O O O Hf O O Hf Hf O Hf O O Hf O Hf Hf O Hf O O O O O O Hf Hf Rb O Rb Rb Rb Rb Rb Rb Rb O Rb Rb O O Rb Rb O O", "tags": "110111110011111110000100100001110110001000001000001010101010001011100111111222121221212111212211212222212221112112122112121111122212212211122211111111111111111111", "positions_angstrom": [[9.722, 2.274, 11.838], [3.469, 5.136, 13.13], [5.498, 1.942, 7.864], [7.038, 7.038, 11.275], [8.451, 1.321, 12.214], [2.717, 6.105, 10.74], [1.839, 5.952, 9.328], [9.217, 3.814, 12.016], [8.62, 5.064, 6.764], [3.021, 6.167, 8.07], [2.312, 3.05, 14.483], [5.88, 1.508, 11.774], [7.098, 8.588, 10.671], [7.001, 0.64, 12.582], [8.61, 8.341, 10.065], [3.068, 7.159, 18.201], [1.002, 5.03, 12.6], [2.45, 4.68, 5.861], [6.457, 4.384, 8.093], [3.416, 8.642, 6.325], [3.221, 0.674, 7.504], [8.279, 5.758, 9.297], [1.993, 8.897, 7.121], [6.089, 3.212, 7.042], [10.4, 2.681, 15.431], [8.752, 9.887, 7.386], [2.376, 6.126, 6.555], [6.188, 8.374, 7.876], [5.011, 3.895, 6.038], [3.929, 1.545, 9.963], [2.302, 6.011, 12.358], [4.238, 1.366, 11.609], [9.232, 0.253, 6.087], [8.528, 6.75, 10.513], [0.973, 1.999, 14.474], [0.744, 7.982, 7.648], [3.233, 3.182, 7.857], [9.786, 8.64, 7.559], [1.063, 7.487, 9.17], [7.53, 5.58, 7.88], [8.826, 3.444, 6.665], [0.48, 1.343, 7.704], [0.002, 1.269, 6.144], [3.533, 9.895, 5.295], [0.906, 4.736, 9.21], [3.462, 3.5, 6.257], [7.404, 2.807, 6.194], [4.726, 8.61, 7.258], [8.807, 0.345, 8.705], [3.287, 2.171, 5.35], [2.27, 5.709, 18.289], [3.953, 1.818, 8.406], [0.432, 1.976, 12.851], [2.821, 0.724, 5.898], [3.701, 2.758, 12.241], [9.991, 2.781, 5.738], [6.999, 9.663, 11.803], [9.069, 2.975, 8.207], [9.893, 5.174, 12.674], [6.768, 6.92, 7.458], [9.789, 1.638, 8.764], [0.836, 6.633, 6.717], [3.651, 3.566, 13.671], [7.237, 9.408, 7.212], [3.626, 0.019, 12.104], [10.189, 1.85, 10.321], [9.624, 6.39, 11.575], [3.229, 7.18, 5.644], [1.272, 0.677, 5.384], [2.113, 7.436, 13.004], [6.851, 0.341, 14.118], [6.024, 8.696, 9.463], [0.931, 8.712, 21.394], [8.962, 5.376, 22.115], [6.438, 0.16, 19.841], [10.069, 5.385, 25.656], [2.012, 5.391, 25.695], [7.58, 3.642, 23.887], [2.406, 1.873, 20.567], [0.864, 0.135, 25.276], [8.975, 0.115, 19.998], [10.106, 3.634, 23.699], [2.013, 8.884, 25.695], [6.212, 5.41, 21.985], [4.813, 5.397, 25.637], [10.227, 0.151, 21.54], [3.444, 8.889, 24.161], [10.283, 3.594, 21.574], [2.478, 5.117, 20.236], [6.43, 3.82, 19.953], [4.815, 1.896, 25.639], [1.21, 0.299, 19.982], [10.106, 7.136, 23.699], [4.855, 7.141, 23.679], [0.898, 5.579, 21.358], [8.996, 1.89, 21.953], [8.697, 5.392, 24.183], [3.563, 7.144, 19.886], [8.696, 1.892, 24.183], [0.864, 7.137, 25.278], [7.582, 7.144, 23.888], [6.105, 0.145, 25.271], [4.814, 8.894, 25.635], [2.475, 9.165, 20.223], [0.865, 3.636, 25.278], [2.326, 0.137, 23.877], [4.854, 3.64, 23.682], [3.682, 8.869, 21.93], [4.1, 7.261, 17.038], [3.721, 3.49, 20.022], [6.106, 3.643, 25.27], [8.945, 3.76, 20.118], [6.205, 8.843, 21.599], [7.254, 5.394, 25.7], [3.727, 1.906, 22.077], [2.328, 3.64, 23.88], [10.069, 8.893, 25.655], [7.657, 8.915, 19.897], [7.818, 2.077, 18.081], [2.015, 1.886, 25.695], [7.702, 8.794, 18.019], [6.106, 7.144, 25.268], [3.676, 5.38, 21.91], [8.939, 7.029, 20.05], [5.073, 7.155, 21.503], [7.609, 5.385, 20.548], [3.736, 0.274, 20.042], [3.445, 1.889, 24.163], [7.256, 1.896, 25.705], [7.578, 0.146, 23.889], [5.147, 3.608, 21.556], [7.253, 8.896, 25.701], [3.444, 5.392, 24.163], [5.212, 0.139, 21.5], [2.325, 7.139, 23.876], [8.696, 8.895, 24.182], [8.972, 8.92, 22.039], [1.21, 3.467, 19.978], [6.23, 1.905, 21.667], [4.853, 0.142, 23.682], [10.073, 1.886, 25.652], [10.104, 0.133, 23.696], [10.125, 7.188, 21.63], [7.673, 1.908, 19.954], [3.519, 9.306, 14.574], [2.064, 8.438, 18.381], [6.228, 0.238, 16.9], [8.298, 8.2, 14.009], [3.945, 3.352, 17.074], [9.964, 3.888, 17.666], [6.604, 6.525, 17.152], [0.889, 9.772, 12.247], [3.324, 8.889, 10.027], [1.362, 0.495, 14.839], [5.303, 4.648, 10.797], [10.193, 0.101, 17.274], [6.378, 6.928, 19.914], [4.918, 3.501, 14.614], [7.704, 3.14, 14.73], [1.361, 5.723, 15.37], [9.279, 5.607, 14.067], [0.985, 1.878, 21.962]]}, "structure_after_r2SCAN": {"cell_angstrom": [10.5, 10.5, 31.0], "elements": "Si O O O O O Si O O O O O Si Si O Si O O O Si O O O Si O Si Si Si O O Si Si O Si Si Si O O O Si Si O Si O O Si O O O O O Si O Si O O O O Si O Si O Si O O O O O O O O O O O O O O O Hf Hf O O O O O Hf Hf Hf Hf O O O O O O O Hf O Hf Hf O Hf O Hf Hf O O O O O Hf O O O O O O Hf O O O Hf O O Hf Hf O Hf O O Hf O Hf Hf O Hf O O O O O O Hf Hf Rb O Rb Rb Rb Rb Rb Rb Rb O Rb Rb O O Rb Rb O O", "tags": "110111110011111110000100100001110110001000001000001010101010001011100111111222121221212111212211212222212221112112122112121111122212212211122211111111111111111111", "positions_angstrom": [[9.706, 2.336, 11.78], [3.445, 5.118, 13.123], [5.498, 1.942, 7.864], [7.05, 7.034, 11.277], [8.434, 1.366, 12.081], [2.74, 6.082, 10.714], [1.837, 5.944, 9.316], [9.18, 3.871, 11.953], [8.62, 5.064, 6.764], [3.021, 6.167, 8.07], [2.295, 2.996, 14.428], [5.866, 1.503, 11.75], [7.097, 8.577, 10.666], [7.026, 0.659, 12.52], [8.602, 8.341, 10.041], [2.424, 7.683, 17.852], [0.997, 5.008, 12.541], [2.45, 4.68, 5.861], [6.457, 4.384, 8.093], [3.416, 8.642, 6.325], [3.221, 0.674, 7.504], [8.278, 5.752, 9.299], [1.993, 8.897, 7.121], [6.089, 3.212, 7.042], [10.38, 2.764, 15.412], [8.752, 9.887, 7.386], [2.376, 6.126, 6.555], [6.188, 8.374, 7.876], [5.011, 3.895, 6.038], [3.926, 1.507, 9.951], [2.293, 5.995, 12.316], [4.228, 1.354, 11.592], [9.232, 0.253, 6.087], [8.537, 6.753, 10.505], [0.91, 2.032, 14.435], [0.744, 7.982, 7.648], [3.233, 3.182, 7.857], [9.786, 8.64, 7.559], [1.068, 7.489, 9.169], [7.53, 5.58, 7.88], [8.826, 3.444, 6.665], [0.48, 1.343, 7.704], [0.002, 1.269, 6.144], [3.533, 9.895, 5.295], [0.894, 4.743, 9.194], [3.462, 3.5, 6.257], [7.404, 2.807, 6.194], [4.726, 8.61, 7.258], [8.807, 0.345, 8.705], [3.287, 2.171, 5.35], [1.383, 6.416, 18.024], [3.953, 1.818, 8.406], [0.385, 2.062, 12.819], [2.821, 0.724, 5.898], [3.672, 2.753, 12.184], [9.991, 2.781, 5.738], [7.009, 9.668, 11.78], [9.069, 2.975, 8.207], [9.897, 5.198, 12.642], [6.768, 6.92, 7.458], [9.789, 1.638, 8.764], [0.836, 6.633, 6.717], [3.622, 3.53, 13.63], [7.237, 9.408, 7.212], [3.618, 0.011, 12.104], [10.231, 1.868, 10.299], [9.643, 6.436, 11.569], [3.229, 7.18, 5.644], [1.272, 0.677, 5.384], [2.072, 7.43, 12.929], [6.961, 0.388, 14.064], [6.016, 8.676, 9.464], [0.283, 9.266, 20.881], [8.291, 5.973, 21.697], [5.798, 0.748, 19.435], [9.421, 5.992, 25.24], [1.364, 5.997, 25.279], [6.932, 4.249, 23.471], [1.752, 2.485, 20.157], [0.216, 0.742, 24.86], [8.344, 0.742, 19.572], [9.459, 4.241, 23.282], [1.365, 9.491, 25.279], [5.564, 6.024, 21.567], [4.166, 6.003, 25.221], [9.588, 0.748, 21.114], [2.797, 9.496, 23.744], [9.618, 4.192, 21.159], [1.785, 5.725, 19.886], [5.759, 4.45, 19.53], [4.167, 2.503, 25.222], [0.58, 0.892, 19.582], [9.458, 7.743, 23.283], [4.207, 7.748, 23.262], [0.237, 6.148, 21.045], [8.342, 2.485, 21.534], [8.049, 5.999, 23.767], [2.919, 7.702, 19.508], [8.049, 2.499, 23.766], [0.217, 7.744, 24.861], [6.934, 7.751, 23.471], [5.457, 0.751, 24.854], [4.166, 9.501, 25.218], [1.868, 9.785, 19.786], [0.218, 4.243, 24.861], [1.678, 0.743, 23.461], [4.206, 4.246, 23.266], [3.031, 9.487, 21.503], [3.487, 7.428, 16.73], [3.057, 4.12, 19.624], [5.459, 4.25, 24.854], [8.291, 4.361, 19.689], [5.554, 9.453, 21.212], [6.606, 6.001, 25.284], [3.08, 2.518, 21.663], [1.681, 4.246, 23.464], [9.422, 9.5, 25.238], [7.016, 9.515, 19.512], [7.067, 2.736, 17.665], [1.368, 2.493, 25.279], [7.111, 9.376, 17.643], [5.459, 7.751, 24.851], [3.026, 5.986, 21.528], [8.306, 7.614, 19.633], [4.432, 7.763, 21.1], [6.96, 5.995, 20.13], [3.107, 0.903, 19.626], [2.798, 2.496, 23.747], [6.609, 2.502, 25.289], [6.93, 0.753, 23.472], [4.486, 4.232, 21.144], [6.606, 9.502, 25.285], [2.797, 5.998, 23.746], [4.565, 0.754, 21.086], [1.678, 7.746, 23.46], [8.049, 9.502, 23.765], [8.332, 9.524, 21.609], [0.542, 4.074, 19.599], [5.583, 2.528, 21.222], [4.205, 0.749, 23.266], [9.426, 2.493, 25.235], [9.457, 0.74, 23.28], [9.483, 7.779, 21.215], [7.026, 2.499, 19.544], [3.261, 9.305, 14.545], [1.652, 9.118, 17.89], [5.616, 0.785, 16.411], [8.564, 8.347, 14.011], [4.38, 3.948, 17.136], [9.43, 4.454, 17.221], [6.079, 7.174, 16.724], [0.867, 9.848, 12.12], [3.317, 8.905, 9.992], [1.174, 0.488, 14.728], [5.326, 4.623, 10.802], [9.728, 0.434, 16.951], [5.736, 7.559, 19.507], [4.906, 3.435, 14.54], [7.652, 3.199, 14.593], [1.43, 5.604, 15.308], [9.304, 5.616, 14.048], [0.334, 2.472, 21.554]]}, "run_times": ["melt and quench of 2 cells with the learned potential PET-MAD, 64 runs (162 atoms): 3,650 to 7,437 s each on 4 vCPUs (AMD EPYC).", "r²SCAN relaxation, 106 runs (162 atoms): 187 to 972 s each on 16 vCPUs (AMD EPYC, Intel Xeon).", "HSE06 single point, 4 runs (162 atoms): 448 to 1,031 s each on 16 vCPUs (AMD EPYC, Intel Xeon).", "r²SCAN relaxation (162 atoms): 435 s on 16 vCPUs (AMD EPYC)."]}